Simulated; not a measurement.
{"formula": "Co2(OH)3Cl", "space_group": "C2/m", "property": "magnetic ground state among collinear orders", "method": {"name": "r²SCAN+U (U = 2.3 eV on Co)", "program": "dft", "known_error": "On oxides and halides with a U in our tests, it told rightly whether a magnet has a net moment or is an antiferromagnet in 158 of 184, missed measured ordered moments by 0.3 μB on average, and gave an order to 10 of 11 that really have none. Its competing phases and elements may have used one too. Put on one zero, their energies agreed within 0.13 meV per atom in nine of ten, but about one magnetic run in fifty ended in another state."}, "notes": ["The moments are spins alone, and a site's is that within a sphere whose radius is about 0.4 of its atom's shortest bond.", "A label such as Co1 counts that element's sites, in the structure's order.", "In our tests on oxides, the gap in r²SCAN with a U missed measured ones by 0.5 eV on average, and was about as often too wide as too narrow.", "With a U, an order of the d orbitals can distort a crystal far more than it really does."], "caution": "Some of these results are doubtful; see the notes after them.", "structure": {"cell": {"a": 10.385, "b": 6.887, "c": 6.219, "beta": 118.01}, "sites": [["Co", "2a", 0, 0, 0], ["Co", "2c", 0, 0, 0.5], ["Co", "4e", 0.25, 0.25, 0], ["O", "4i", 0.2322, 0, 0.1624], ["O", "8j", 0.0329, 0.1964, 0.7708], ["H", "4i", 0.2732, 0, 0.3376], ["H", "8j", 0.0341, 0.3042, 0.2716], ["Cl", "4i", 0.2827, 0, 0.7149]], "relaxed_in": "r²SCAN+U (U = 2.3 eV on Co)", "starting_structure": "a calculated one from the Materials Cloud three-dimensional crystals database, as copied in the data set Massive Atomic Diversity"}, "values": {"magnetic_order": "ferrimagnetic", "kind_of_order_is_decided_in_this_method": false, "net_moment_μB_per_formula_unit": 3.0, "magnetisation_T": 0.36, "site_moments_μB": {"Co1": 2.64, "Co2": -2.6, "Co3": 2.6, "O1": 0.05}, "list_of_orders": [{"order": "the ground state's order (spins opposed in all of the Co1–Co2 pairs at 3.11 Å, none of the Co1–Co3 pairs at 3.12 Å and none of the Co3–Co3 pairs at 5.19 Å)", "energy_meV_per_magnetic_atom": -2.2}, {"order": "spins opposed in half of the Co1–Co2 pairs at 3.11 Å, none of the Co1–Co3 pairs at 3.12 Å and none of the Co3–Co3 pairs at 5.19 Å", "energy_meV_per_magnetic_atom": -1.7}, {"order": "spins opposed in half of the Co1–Co2 pairs at 3.11 Å, half of the Co1–Co3 pairs at 3.12 Å and all of the Co3–Co3 pairs at 5.19 Å", "energy_meV_per_magnetic_atom": -1.5}, {"order": "parallel spins", "energy_meV_per_magnetic_atom": 0}]}, "ground_state": {"method": "r²SCAN+U", "program": "dft", "energy_above_hull_meV_per_atom": 0}, "notes_on_the_results": {"notes": ["By their coarse meshes of k-points, the list's energies can be several meV off.", "The crystal's structure is within 0.1 Å of space group R-3m.", "The crystal's relaxation began in space group R-3m with 18 atoms in the primitive cell, and didn't keep that symmetry.", "The magnetic order is undecided, since the lowest states are too close to rank with confidence. One of them has opposed spins and no net moment, and the values are for another. Spins are opposed in all of the Co1–Co2 pairs at 3.11 Å and in none of the Co1–Co3 pairs at 3.12 Å.", "This is the lowest state found from 20 collinear starts. The list's distances and energies, per Co, are from rougher runs with fewer k-points, on the structure relaxed from parallel spins. With the full k-points, and relaxed only where that promised a gain, this state lies 2.2 meV per Co below parallel spins. Relaxing this order promised next to no gain, so its structure is the one to which the parallel start relaxed. The list leaves out further states, from −1.4 up.", "The electrons with a U may settle in several states, and this is the lowest that a search found in this cell. The orbitals with a U have less symmetry than the starting structure, and the atoms were free to follow. A run that starts from free atoms' orbitals, with high parallel spins, ends instead in a metal. That lies 52 meV per atom above the lowest state that a search of the orbitals finds, with both on a starting guess that a learned potential had relaxed and DFT hadn't."]}}